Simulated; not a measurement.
{"formula": "KCu2NbS4", "space_group": "Ama2", "property": "second-order optical susceptibility", "method": {"name": "r²SCAN perturbation theory to third order, for the electrons at low frequency with the ions held", "program": "The DFT code, with our own scripts for the figures over directions", "known_error": "In our tests on 17 crystals with gaps over 1.5 eV in r²SCAN, a main entry was typically 15% from the one measured with infrared light and at worst 3 times it, in NaNO₂, and small entries were far rougher."}, "notes": ["The response has local fields but no excitons, and keeps r²SCAN's own gap, which is about 1.9 eV on its k-mesh, though a mesh can miss the band edges.", "d is half of χ⁽²⁾, in Voigt's notation with x, y and z along a, b and c. Symmetry, and Kleinman's at low frequency, gives the entries that aren't listed, and all change sign in the inverted crystal.", "A powder's d is Kurtz and Perry's root mean square over orientations, which ignores phase matching. The largest d is a size, without its sign.", "Copper's filled 3d levels lie too high in r²SCAN, which often makes the gap far too narrow, so the electrons' response may be several times too large.", "The remaining notes are on the crystal's structure and ground state.", "r²SCAN puts Cu's and Ag's filled d levels too high, so such a compound's gap is typically 0.6 to 1.1 eV too narrow, and can close."], "values": {"powder_d_pm_per_V": 6.64, "largest_d_with_pump_and_harmonic_polarised_alike_pm_per_V": 9.39, "light_polarised_for_that_d": "at θ = 57° from z and φ = 0° from x", "d_pm_per_V": {"d31": 8.53, "d32": -6.97, "d33": -2.53}, "refractive_indices_for_light_polarised": {"along a": 2.189, "along b": 2.115, "along c": 2.4}, "miller_ratio_pm_per_V": 0.103}, "structure": {"cell": {"a": 7.448, "b": 18.413, "c": 5.502}, "sites": [["K", "4b", 0.25, 0.1787, 0], ["Cu", "4a", 0, 0, 0.272], ["Cu", "4b", 0.25, 0.3957, 0.2525], ["Nb", "4b", 0.25, 0.3887, 0.7524], ["S", "4b", 0.25, 0.2917, 0.4938], ["S", "4b", 0.25, 0.494, 0.5174], ["S", "8c", -0.0007, 0.1053, 0.4992]], "relaxed_in": "r²SCAN", "starting_structure": "a calculated one from the Materials Project"}, "ground_state": {"method": "r²SCAN", "program": "dft", "energy_above_hull_meV_per_atom": 0, "magnetic_order": "none"}, "notes_on_the_results": {"notes": ["Miller's ratio is the powder's d over the cube of the mean linear susceptibility. The run bounds its own numerical error at 0.02 pm/V in an entry of d."]}, "run_times": {"this_property": ["r²SCAN DFPT Raman tensors and χ⁽²⁾ with their ground state (16 atoms, 48 k-points, 180-point k-mesh for the density and further k-points of its own for the field's response): 4.2 min on 16 vCPUs (Intel Xeon)."]}}